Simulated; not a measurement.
{"formula": "Sm11Ni4In9", "space_group": "Cmmm", "property": "plasma frequency and Fermi velocity", "method": {"name": "r²SCAN", "program": "Our DFT code and BoltzTraP2 26.3.1", "known_error": "In our tests on 28 metals, its plasma frequencies missed the measured ones by 13% in the median and were mostly too high, most of all in the magnets Fe and FeSn, at 1.7 and 2.6 times the measured."}, "notes": ["BoltzTraP2 interpolated the bands from 3097 irreducible k-points. The sums over the Fermi surface are at 300 K, without spin–orbit coupling. The plasma frequency is Drude's, unscreened. All electrons are taken to have one mean free path λ, which isn't calculated. Correlations that make electrons heavier are left out.", "The remaining notes are on the crystal's structure and ground state.", "Sm is calculated as trivalent, with its 4f electrons held in the core, so their moment and levels are left out. Its PAW file is pslibrary's, regenerated with an added f projector that was set by agreement with VASP."], "values": {"plasma_frequency_eV": 2.39, "rms_fermi_velocity_1e5_m_per_s": 3.12, "resistivity_times_mean_free_path_1e-16_ohm_m2": 30.2, "lowest_plasma_frequency_eV": 1.7, "highest_plasma_frequency_eV": 3.36, "resistivity_times_mean_free_path_along_best_axis_1e-16_ohm_m2": 15.8, "resistivity_times_mean_free_path_along_worst_axis_1e-16_ohm_m2": 55.9}, "structure": {"cell": {"a": 14.632, "b": 21.932, "c": 3.703}, "sites": [["Sm", "2a", 0, 0, 0], ["Sm", "4g", 0.3131, 0, 0], ["Sm", "4i", 0, 0.1617, 0], ["Sm", "4i", 0, 0.3747, 0], ["Sm", "8p", 0.2477, 0.169, 0], ["Ni", "8q", 0.1528, 0.3985, 0.5], ["In", "2c", 0.5, 0, 0.5], ["In", "8q", 0.1028, 0.2648, 0.5], ["In", "8q", 0.1502, 0.0699, 0.5]], "relaxed_in": "r²SCAN", "starting_structure": "a calculated one from the Materials Project"}, "ground_state": {"method": "r²SCAN", "program": "our DFT code", "energy_above_hull_meV_per_atom": 0, "magnetic_order_without_4f_moments": "none"}, "notes_on_the_results": {"notes": ["The plasma frequency is 3.36 eV along c, 1.72 along b and 1.70 along a, with a root mean square of 2.39. On their own k-mesh, these sums have 0.55 states per eV and atom at the Fermi level.", "The resistivity times λ is 15.8 × 10⁻¹⁶ Ω m² along c, 55.1 along a and 55.9 along b, with a harmonic mean of 30.2."]}, "run_times": {"this_property": ["Our DFT code, r²SCAN single point with band energies, 15 runs (24 atoms, 99 k-points): from 24 s (bands at 36 k-points) to 2.5 min (bands at 774 k-points) on 16 vCPUs (AMD EPYC), summing to 24 min.", "BoltzTraP2, band interpolation and Boltzmann transport, 6 runs (24 atoms): from 3 s (15 bands, 36 irreducible k-points) to 53 s (16 bands, 3,097 irreducible k-points) on 4 vCPUs (AMD EPYC), summing to 73 s.", "Together these used 6.6 vCPU-hours."]}}